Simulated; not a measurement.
{"material": "amorphous Be₂Y₂O₅ on 4H-SiC", "family": "amorphous insulators on GaN and silicon carbide", "design": {"channel": "4H-SiC", "host": "Y", "guest": "Be", "share": 0.5, "nitrogen": 0}, "what": "one periodic stack of amorphous Be₂Y₂O₅ and 4H-SiC(0001), with two interfaces", "formula": "Be24Y24C120H24O72Si120", "method": "Quenched from the melt with the learned potential PET-MAD, and partly relaxed in r²SCAN with the channel's inner planes held. The barriers use this stack's line-up, HSE06 edges for the channel, and dielectric-dependent PBE0 edges for the vibrating glass. The channel is two mirrored halves, whose backs are capped with hydrogen and face each other across a gap.", "check_against_measurements": {"summary": "Barriers for holes were compared with 18 photoemission values from three groups, mostly of simple oxides on GaN. A change of insulator within one group's values was 0.63 eV off, against 1.03 eV for predicting no change, but among the metal oxides alone it was hardly better than predicting no change. Barriers for electrons failed the same check (1.6 eV off, no better than no change), and oxynitrides, the interface's own dipole and the other properties are unchecked.", "properties": {"barrier for holes": {"bar": "missed, with an error in a change of 0.63 eV, where 0.5 was allowed and predicting no change gives 1.03", "least_change_taken_as_resolved": "0.65 eV"}}, "failed": {"barrier for electrons": "an error in a change of 1.63 eV, against a bar of 0.50 and 1.60 for predicting no change"}}, "known_limit": "Against 12 measured cases on GaN and SiC, ten of this method's conduction edges were within about 0.8 eV, as often high as low. MgO's was about 3 eV too low, and that of an oxide of Al and Ti 1.5 eV too high. So a change in the barrier for electrons between insulators was no better than predicting none.", "caveats": ["By our own rule, a cell is partly crystallised if its cations' strongest Bragg peak is over half a perfect crystal's. Glassy ones have 0.15 to 0.4 of it, and some lie between.", "The hybrid's gaps of these glasses can miss those of real films by about 2 eV either way. Silica's is 9.9 eV against a measured 8.9 (Afanas'ev and Stesmans, 2000), and MgO's barriers on GaN are 2.3 eV for holes and 0.1 for electrons, against a measured 1.2 and 2.8 (Supardan and colleagues, 2019)."], "quench_ps": 14.1, "partly_crystallised": false, "strongest_bragg_peak_of_the_cations": 0.15, "barriers_ev": {"electrons": 0.899, "holes": 2.542}, "r2scan_gap_at_one_k_point_ev": 2.845, "largest_force_left_ev_angstrom": 0.074, "structure_from_learned_potential": {"lattice_angstrom": [[9.228, 5.328, 0.0], [-9.228, 5.328, 0.0], [0.0, 0.0, 44.567]], "sites_fractional": [["Si", 0.9956, 0.5017, 0.6158], ["Si", 0.1661, 0.8342, 0.6185], ["Si", 0.9962, 0.0034, 0.6174], ["Si", 0.1674, 0.3402, 0.6152], ["Si", 0.3373, 0.6742, 0.6143], ["Si", 0.3315, 0.1699, 0.6177], ["Si", 0.497, 0.4984, 0.6104], ["Si", 0.6618, 0.8323, 0.6119], ["Si", 0.5016, 0.0019, 0.6145], ["Si", 0.665, 0.3327, 0.6148], ["Si", 0.8264, 0.6688, 0.6161], ["Si", 0.8281, 0.1668, 0.6143], ["C", 0.1653, 0.6684, 0.6022], ["C", 0.3317, 0.0015, 0.6031], ["C", 0.1644, 0.169, 0.6025], ["C", 0.3313, 0.5041, 0.5999], ["C", 0.4991, 0.8371, 0.599], ["C", 0.497, 0.3299, 0.6004], ["C", 0.6649, 0.6679, 0.5987], ["C", 0.8319, 0.001, 0.6012], ["C", 0.6647, 0.1677, 0.5997], ["C", 0.8304, 0.5032, 0.6017], ["C", 0.9988, 0.8358, 0.6036], ["C", 0.9973, 0.3348, 0.6015], ["Si", 0.1662, 0.6673, 0.5591], ["Si", 0.3327, 0.0003, 0.5595], ["Si", 0.1661, 0.1666, 0.5593], ["Si", 0.3323, 0.5007, 0.5579], ["Si", 0.4996, 0.834, 0.5575], ["Si", 0.4992, 0.3315, 0.5582], ["Si", 0.6671, 0.667, 0.5573], ["Si", 0.8338, 0.0005, 0.5584], ["Si", 0.6662, 0.1667, 0.558], ["Si", 0.8329, 0.5008, 0.5589], ["Si", 0.0001, 0.8339, 0.5597], ["Si", 0.9995, 0.3337, 0.5587], ["C", 0.1667, 0.5, 0.5444], ["C", 0.3333, 0.8333, 0.5444], ["C", 0.1667, 1.0, 0.5444], ["C", 0.3333, 0.3333, 0.5444], ["C", 0.5, 0.6667, 0.5444], ["C", 0.5, 0.1667, 0.5444], ["C", 0.6667, 0.5, 0.5444], ["C", 0.8333, 0.8333, 0.5444], ["C", 0.6667, 1.0, 0.5444], ["C", 0.8333, 0.3333, 0.5444], ["C", 0.0, 0.6667, 0.5444], ["C", 0.0, 0.1667, 0.5444], ["Si", 0.1667, 0.5, 0.5019], ["Si", 0.3333, 0.8333, 0.5019], ["Si", 0.1667, 1.0, 0.5019], ["Si", 0.3333, 0.3333, 0.5019], ["Si", 0.5, 0.6667, 0.5019], ["Si", 0.5, 0.1667, 0.5019], ["Si", 0.6667, 0.5, 0.5019], ["Si", 0.8333, 0.8333, 0.5019], ["Si", 0.6667, 1.0, 0.5019], ["Si", 0.8333, 0.3333, 0.5019], ["Si", 0.0, 0.6667, 0.5019], ["Si", 0.0, 0.1667, 0.5019], ["C", 0.1667, 0.6667, 0.4878], ["C", 0.3333, 0.0, 0.4878], ["C", 0.1667, 0.1667, 0.4878], ["C", 0.3333, 0.5, 0.4878], ["C", 0.5, 0.8333, 0.4878], ["C", 0.5, 0.3333, 0.4878], ["C", 0.6667, 0.6667, 0.4878], ["C", 0.8333, 0.0, 0.4878], ["C", 0.6667, 0.1667, 0.4878], ["C", 0.8333, 0.5, 0.4878], ["C", 0.0, 0.8333, 0.4878], ["C", 0.0, 0.3333, 0.4878], ["Si", 0.1667, 0.6667, 0.4454], ["Si", 0.3333, 0.0, 0.4454], ["Si", 0.1667, 0.1667, 0.4454], ["Si", 0.3333, 0.5, 0.4454], ["Si", 0.5, 0.8333, 0.4454], ["Si", 0.5, 0.3333, 0.4454], ["Si", 0.6667, 0.6667, 0.4454], ["Si", 0.8333, 0.0, 0.4454], ["Si", 0.6667, 0.1667, 0.4454], ["Si", 0.8333, 0.5, 0.4454], ["Si", 0.0, 0.8333, 0.4454], ["Si", 0.0, 0.3333, 0.4454], ["C", 1.0, 0.5, 0.4314], ["C", 0.1667, 0.8333, 0.4314], ["C", 0.0, 0.0, 0.4314], ["C", 0.1667, 0.3333, 0.4314], ["C", 0.3333, 0.6667, 0.4314], ["C", 0.3333, 0.1667, 0.4314], ["C", 0.5, 0.5, 0.4314], ["C", 0.6667, 0.8333, 0.4314], ["C", 0.5, 1.0, 0.4314], ["C", 0.6667, 0.3333, 0.4314], ["C", 0.8333, 0.6667, 0.4314], ["C", 0.8333, 0.1667, 0.4314], ["Si", 1.0, 0.5, 0.3889], ["Si", 0.1667, 0.8333, 0.3889], ["Si", 0.0, 0.0, 0.3889], ["Si", 0.1667, 0.3333, 0.3889], ["Si", 0.3333, 0.6667, 0.3889], ["Si", 0.3333, 0.1667, 0.3889], ["Si", 0.5, 0.5, 0.3889], ["Si", 0.6667, 0.8333, 0.3889], ["Si", 0.5, 1.0, 0.3889], ["Si", 0.6667, 0.3333, 0.3889], ["Si", 0.8333, 0.6667, 0.3889], ["Si", 0.8333, 0.1667, 0.3889], ["C", 0.1667, 0.6667, 0.3748], ["C", 0.3333, 0.0, 0.3748], ["C", 0.1667, 0.1667, 0.3748], ["C", 0.3333, 0.5, 0.3748], ["C", 0.5, 0.8333, 0.3748], ["C", 0.5, 0.3333, 0.3748], ["C", 0.6667, 0.6667, 0.3748], ["C", 0.8333, 0.0, 0.3748], ["C", 0.6667, 0.1667, 0.3748], ["C", 0.8333, 0.5, 0.3748], ["C", 0.0, 0.8333, 0.3748], ["C", 0.0, 0.3333, 0.3748], ["H", 0.1667, 0.6667, 0.3508], ["H", 0.3333, 0.0, 0.3508], ["H", 0.1667, 0.1667, 0.3508], ["H", 0.3333, 0.5, 0.3508], ["H", 0.5, 0.8333, 0.3508], ["H", 0.5, 0.3333, 0.3508], ["H", 0.6667, 0.6667, 0.3508], ["H", 0.8333, 0.0, 0.3508], ["H", 0.6667, 0.1667, 0.3508], ["H", 0.8333, 0.5, 0.3508], ["H", 0.0, 0.8333, 0.3508], ["H", 0.0, 0.3333, 0.3508], ["Si", 0.9882, 0.4891, 0.0008], ["Si", 0.1721, 0.8455, 0.9999], ["Si", 0.0036, 0.0077, 0.9977], ["Si", 0.1698, 0.3351, 0.0009], ["Si", 0.3295, 0.6624, 0.9989], ["Si", 0.3384, 0.1719, 0.0011], ["Si", 0.4992, 0.4988, 0.0], ["Si", 0.6706, 0.8335, 0.9973], ["Si", 0.505, 0.0034, 0.9965], ["Si", 0.6661, 0.3367, 0.001], ["Si", 0.842, 0.6678, 0.0009], ["Si", 0.8392, 0.1668, 0.0006], ["C", 0.1615, 0.6665, 0.0117], ["C", 0.3412, 0.005, 0.0138], ["C", 0.1694, 0.1685, 0.0142], ["C", 0.3351, 0.5016, 0.0147], ["C", 0.5007, 0.8334, 0.0112], ["C", 0.5023, 0.3366, 0.0153], ["C", 0.6694, 0.6671, 0.0124], ["C", 0.8337, 0.9984, 0.0137], ["C", 0.6699, 0.1683, 0.0127], ["C", 0.8317, 0.4987, 0.0159], ["C", 0.004, 0.841, 0.0137], ["C", 0.0026, 0.3328, 0.0151], ["Si", 0.1655, 0.6666, 0.0557], ["Si", 0.3352, 0.0008, 0.0563], ["Si", 0.1667, 0.1665, 0.0564], ["Si", 0.3338, 0.5003, 0.0567], ["Si", 0.5004, 0.8337, 0.0552], ["Si", 0.5004, 0.3341, 0.057], ["Si", 0.667, 0.6671, 0.0558], ["Si", 0.8333, 0.9992, 0.0561], ["Si", 0.6667, 0.1663, 0.0559], ["Si", 0.8329, 0.4997, 0.0573], ["Si", 0.0009, 0.8355, 0.0561], ["Si", 0.0004, 0.3332, 0.057], ["C", 0.1667, 0.5, 0.0705], ["C", 0.3333, 0.8333, 0.0705], ["C", 0.1667, 1.0, 0.0705], ["C", 0.3333, 0.3333, 0.0705], ["C", 0.5, 0.6667, 0.0705], ["C", 0.5, 0.1667, 0.0705], ["C", 0.6667, 0.5, 0.0705], ["C", 0.8333, 0.8333, 0.0705], ["C", 0.6667, 1.0, 0.0705], ["C", 0.8333, 0.3333, 0.0705], ["C", 0.0, 0.6667, 0.0705], ["C", 0.0, 0.1667, 0.0705], ["Si", 0.1667, 0.5, 0.113], ["Si", 0.3333, 0.8333, 0.113], ["Si", 0.1667, 1.0, 0.113], ["Si", 0.3333, 0.3333, 0.113], ["Si", 0.5, 0.6667, 0.113], ["Si", 0.5, 0.1667, 0.113], ["Si", 0.6667, 0.5, 0.113], ["Si", 0.8333, 0.8333, 0.113], ["Si", 0.6667, 1.0, 0.113], ["Si", 0.8333, 0.3333, 0.113], ["Si", 0.0, 0.6667, 0.113], ["Si", 0.0, 0.1667, 0.113], ["C", 0.1667, 0.6667, 0.1271], ["C", 0.3333, 0.0, 0.1271], ["C", 0.1667, 0.1667, 0.1271], ["C", 0.3333, 0.5, 0.1271], ["C", 0.5, 0.8333, 0.1271], ["C", 0.5, 0.3333, 0.1271], ["C", 0.6667, 0.6667, 0.1271], ["C", 0.8333, 0.0, 0.1271], ["C", 0.6667, 0.1667, 0.1271], ["C", 0.8333, 0.5, 0.1271], ["C", 0.0, 0.8333, 0.1271], ["C", 0.0, 0.3333, 0.1271], ["Si", 0.1667, 0.6667, 0.1695], ["Si", 0.3333, 0.0, 0.1695], ["Si", 0.1667, 0.1667, 0.1695], ["Si", 0.3333, 0.5, 0.1695], ["Si", 0.5, 0.8333, 0.1695], ["Si", 0.5, 0.3333, 0.1695], ["Si", 0.6667, 0.6667, 0.1695], ["Si", 0.8333, 0.0, 0.1695], ["Si", 0.6667, 0.1667, 0.1695], ["Si", 0.8333, 0.5, 0.1695], ["Si", 0.0, 0.8333, 0.1695], ["Si", 0.0, 0.3333, 0.1695], ["C", 1.0, 0.5, 0.1835], ["C", 0.1667, 0.8333, 0.1835], ["C", 0.0, 0.0, 0.1835], ["C", 0.1667, 0.3333, 0.1835], ["C", 0.3333, 0.6667, 0.1835], ["C", 0.3333, 0.1667, 0.1835], ["C", 0.5, 0.5, 0.1835], ["C", 0.6667, 0.8333, 0.1835], ["C", 0.5, 1.0, 0.1835], ["C", 0.6667, 0.3333, 0.1835], ["C", 0.8333, 0.6667, 0.1835], ["C", 0.8333, 0.1667, 0.1835], ["Si", 1.0, 0.5, 0.226], ["Si", 0.1667, 0.8333, 0.226], ["Si", 0.0, 0.0, 0.226], ["Si", 0.1667, 0.3333, 0.226], ["Si", 0.3333, 0.6667, 0.226], ["Si", 0.3333, 0.1667, 0.226], ["Si", 0.5, 0.5, 0.226], ["Si", 0.6667, 0.8333, 0.226], ["Si", 0.5, 1.0, 0.226], ["Si", 0.6667, 0.3333, 0.226], ["Si", 0.8333, 0.6667, 0.226], ["Si", 0.8333, 0.1667, 0.226], ["C", 0.1667, 0.6667, 0.2401], ["C", 0.3333, 0.0, 0.2401], ["C", 0.1667, 0.1667, 0.2401], ["C", 0.3333, 0.5, 0.2401], ["C", 0.5, 0.8333, 0.2401], ["C", 0.5, 0.3333, 0.2401], ["C", 0.6667, 0.6667, 0.2401], ["C", 0.8333, 0.0, 0.2401], ["C", 0.6667, 0.1667, 0.2401], ["C", 0.8333, 0.5, 0.2401], ["C", 0.0, 0.8333, 0.2401], ["C", 0.0, 0.3333, 0.2401], ["H", 0.1667, 0.6667, 0.2641], ["H", 0.3333, 0.0, 0.2641], ["H", 0.1667, 0.1667, 0.2641], ["H", 0.3333, 0.5, 0.2641], ["H", 0.5, 0.8333, 0.2641], ["H", 0.5, 0.3333, 0.2641], ["H", 0.6667, 0.6667, 0.2641], ["H", 0.8333, 0.0, 0.2641], ["H", 0.6667, 0.1667, 0.2641], ["H", 0.8333, 0.5, 0.2641], ["H", 0.0, 0.8333, 0.2641], ["H", 0.0, 0.3333, 0.2641], ["O", 0.1693, 0.834, 0.6556], ["Y", 0.1618, 0.0012, 0.6871], ["O", 0.5174, 0.0119, 0.9588], ["O", 0.2602, 0.8237, 0.9068], ["O", 0.7234, 0.1148, 0.7776], ["O", 0.4924, 0.296, 0.9148], ["Y", 0.7835, 0.8738, 0.6889], ["O", 0.3266, 0.5702, 0.7099], ["O", 0.961, 0.733, 0.7617], ["O", 0.7006, 0.4291, 0.8719], ["O", 0.5412, 0.852, 0.7011], ["O", 0.9727, 0.706, 0.9064], ["O", 0.2059, 0.0832, 0.8029], ["Be", 0.1988, 0.4741, 0.8986], ["Y", 0.0136, 0.1087, 0.8059], ["Y", 0.1144, 0.6609, 0.9407], ["O", 0.0999, 0.5678, 0.7693], ["O", 0.6404, 0.8126, 0.6487], ["Be", 0.9925, 0.5853, 0.7481], ["O", 0.172, 0.2111, 0.707], ["O", 0.1706, 0.3364, 0.9637], ["Y", 0.3669, 0.8263, 0.8651], ["O", 0.8376, 0.0583, 0.7178], ["O", 0.5269, 0.0004, 0.6516], ["Be", 0.9174, 0.7035, 0.7226], ["Y", 0.6898, 0.817, 0.8592], ["Be", 0.6594, 0.1622, 0.6641], ["Y", 0.2791, 0.1238, 0.8497], ["Y", 0.3316, 0.1829, 0.7603], ["O", 0.4764, 0.4761, 0.963], ["O", 0.4288, 0.0574, 0.864], ["Be", 0.6082, 0.5667, 0.721], ["Be", 0.4643, 0.5845, 0.8968], ["O", 0.6064, 0.6425, 0.8224], ["Be", 0.6311, 0.6331, 0.6594], ["O", 0.45, 0.669, 0.8698], ["O", 0.8375, 0.4292, 0.7506], ["Y", 0.1842, 0.4396, 0.7482], ["O", 0.4929, 0.1207, 0.7648], ["Be", 0.6043, 0.1464, 0.7894], ["O", 0.0632, 0.1163, 0.8605], ["Y", 0.3501, 0.516, 0.8273], ["O", 0.861, 0.1727, 0.964], ["Be", 0.1218, 0.8324, 0.8901], ["O", 0.0088, 0.0364, 0.9614], ["O", 0.0678, 0.4959, 0.9046], ["Y", 0.9418, 0.5549, 0.8699], ["Be", 0.0465, 0.3525, 0.8484], ["O", 0.1905, 0.8701, 0.9634], ["Y", 0.115, 0.724, 0.8051], ["O", 0.8537, 0.9062, 0.8955], ["Be", 0.0932, 0.2365, 0.883], ["Y", 0.6232, 0.0511, 0.7329], ["O", 0.8215, 0.9165, 0.8198], ["Be", 0.7341, 0.4865, 0.7517], ["O", 0.5016, 0.4987, 0.6466], ["O", 0.3612, 0.7051, 0.6509], ["O", 0.1979, 0.99, 0.7362], ["O", 0.6827, 0.2011, 0.6986], ["Be", 0.0276, 0.1917, 0.9489], ["Y", 0.754, 0.7585, 0.7826], ["O", 0.6566, 0.2475, 0.8174], ["O", 0.7541, 0.5687, 0.7209], ["Y", 0.889, 0.3451, 0.7913], ["Be", 0.3227, 0.4867, 0.9507], ["O", 0.4149, 0.3493, 0.8411], ["Be", 0.0132, 0.9982, 0.8865], ["O", 0.8691, 0.6643, 0.9655], ["O", 0.3614, 0.1906, 0.9647], ["O", 0.1772, 0.3585, 0.6519], ["O", 0.3069, 0.6283, 0.9628], ["O", 0.0222, 0.6467, 0.7138], ["Be", 0.9312, 0.0903, 0.7464], ["O", 0.0295, 0.4109, 0.7065], ["O", 0.661, 0.3444, 0.9637], ["Y", 0.7038, 0.0222, 0.9306], ["O", 0.5757, 0.6712, 0.7463], ["Be", 0.4962, 0.3356, 0.9493], ["O", 0.5911, 0.6403, 0.6926], ["O", 0.9501, 0.8537, 0.7112], ["O", 0.3253, 0.1775, 0.6547], ["O", 0.8112, 0.1612, 0.6512], ["Y", 0.995, 0.2254, 0.6837], ["Be", 0.9401, 0.3208, 0.9031], ["Y", 0.6608, 0.1957, 0.8685], ["O", 0.6846, 0.8381, 0.9598], ["O", 0.3309, 0.5021, 0.9162], ["Be", 0.0313, 0.9026, 0.7458], ["O", 0.7918, 0.668, 0.6524], ["Be", 0.5096, 0.8453, 0.6649], ["O", 0.4723, 0.4042, 0.7293], ["Y", 0.1761, 0.6262, 0.6835], ["Y", 0.8274, 0.4329, 0.6928], ["O", 0.9073, 0.5435, 0.8201], ["Y", 0.3605, 0.3877, 0.685], ["Y", 0.3389, 0.0434, 0.9284], ["O", 0.9849, 0.009, 0.6551], ["O", 0.3487, 0.4316, 0.7786], ["O", 0.6687, 0.3129, 0.6511], ["Be", 0.798, 0.3455, 0.9482], ["O", 0.6418, 0.5007, 0.776], ["O", 0.2904, 0.6966, 0.8226], ["Y", 0.8001, 0.7403, 0.9294], ["O", 0.907, 0.3165, 0.8647], ["O", 0.782, 0.268, 0.9171], ["Be", 0.495, 0.4993, 0.7609], ["O", 0.6134, 0.5903, 0.8999], ["Y", 0.6339, 0.447, 0.8248], ["Be", 0.5913, 0.4304, 0.8957], ["O", 0.1533, 0.9953, 0.8957], ["O", 0.6245, 0.9734, 0.882], ["O", 0.1809, 0.3917, 0.8685], ["O", 0.0117, 0.2191, 0.9127], ["O", 0.0734, 0.3449, 0.8161], ["O", 0.9506, 0.4572, 0.9643], ["O", 0.0094, 0.2338, 0.7632], ["Be", 0.4926, 0.6909, 0.7138], ["O", 0.9431, 0.9687, 0.763], ["O", 0.1248, 0.7872, 0.8548], ["O", 0.9909, 0.5038, 0.6525]]}, "structure_after_r2scan": {"lattice_angstrom": [[9.228, 5.328, 0.0], [-9.228, 5.328, 0.0], [0.0, 0.0, 44.567]], "sites_fractional": [["Si", 0.9962, 0.5002, 0.6158], ["Si", 0.1665, 0.8325, 0.6184], ["Si", 0.9967, 0.0013, 0.6172], ["Si", 0.1679, 0.3389, 0.6152], ["Si", 0.3375, 0.6726, 0.6142], ["Si", 0.3318, 0.1681, 0.6175], ["Si", 0.4971, 0.4968, 0.6105], ["Si", 0.6619, 0.8307, 0.6121], ["Si", 0.5021, 0.0002, 0.6146], ["Si", 0.6653, 0.331, 0.615], ["Si", 0.8269, 0.6674, 0.6161], ["Si", 0.8288, 0.1659, 0.6142], ["C", 0.1656, 0.6669, 0.6022], ["C", 0.3324, 0.0003, 0.6032], ["C", 0.1646, 0.1677, 0.6025], ["C", 0.3318, 0.5027, 0.5999], ["C", 0.4996, 0.8358, 0.5991], ["C", 0.4978, 0.329, 0.6005], ["C", 0.6649, 0.6665, 0.5988], ["C", 0.8319, 0.9995, 0.6013], ["C", 0.6649, 0.1664, 0.5997], ["C", 0.8307, 0.5018, 0.6019], ["C", 0.9991, 0.8343, 0.6035], ["C", 0.998, 0.3338, 0.6015], ["Si", 0.1663, 0.6669, 0.5591], ["Si", 0.333, 0.0001, 0.5595], ["Si", 0.1661, 0.1664, 0.5593], ["Si", 0.3323, 0.5005, 0.5579], ["Si", 0.4997, 0.8338, 0.5576], ["Si", 0.4994, 0.3312, 0.5583], ["Si", 0.667, 0.6668, 0.5574], ["Si", 0.8336, 0.0, 0.5585], ["Si", 0.6661, 0.1665, 0.558], ["Si", 0.8328, 0.5005, 0.559], ["Si", 0.0001, 0.8335, 0.5597], ["Si", 0.9997, 0.3334, 0.5588], ["C", 0.1667, 0.5, 0.5444], ["C", 0.3333, 0.8333, 0.5444], ["C", 0.1667, 1.0, 0.5444], ["C", 0.3333, 0.3333, 0.5444], ["C", 0.5, 0.6667, 0.5444], ["C", 0.5, 0.1667, 0.5444], ["C", 0.6667, 0.5, 0.5444], ["C", 0.8333, 0.8333, 0.5444], ["C", 0.6667, 1.0, 0.5444], ["C", 0.8333, 0.3333, 0.5444], ["C", 0.0, 0.6667, 0.5444], ["C", 0.0, 0.1667, 0.5444], ["Si", 0.1667, 0.5, 0.5019], ["Si", 0.3333, 0.8333, 0.5019], ["Si", 0.1667, 1.0, 0.5019], ["Si", 0.3333, 0.3333, 0.5019], ["Si", 0.5, 0.6667, 0.5019], ["Si", 0.5, 0.1667, 0.5019], ["Si", 0.6667, 0.5, 0.5019], ["Si", 0.8333, 0.8333, 0.5019], ["Si", 0.6667, 1.0, 0.5019], ["Si", 0.8333, 0.3333, 0.5019], ["Si", 0.0, 0.6667, 0.5019], ["Si", 0.0, 0.1667, 0.5019], ["C", 0.1667, 0.6667, 0.4878], ["C", 0.3333, 0.0, 0.4878], ["C", 0.1667, 0.1667, 0.4878], ["C", 0.3333, 0.5, 0.4878], ["C", 0.5, 0.8333, 0.4878], ["C", 0.5, 0.3333, 0.4878], ["C", 0.6667, 0.6667, 0.4878], ["C", 0.8333, 0.0, 0.4878], ["C", 0.6667, 0.1667, 0.4878], ["C", 0.8333, 0.5, 0.4878], ["C", 0.0, 0.8333, 0.4878], ["C", 0.0, 0.3333, 0.4878], ["Si", 0.1667, 0.6667, 0.4454], ["Si", 0.3333, 0.0, 0.4454], ["Si", 0.1667, 0.1667, 0.4454], ["Si", 0.3333, 0.5, 0.4454], ["Si", 0.5, 0.8333, 0.4454], ["Si", 0.5, 0.3333, 0.4454], ["Si", 0.6667, 0.6667, 0.4454], ["Si", 0.8333, 0.0, 0.4454], ["Si", 0.6667, 0.1667, 0.4454], ["Si", 0.8333, 0.5, 0.4454], ["Si", 0.0, 0.8333, 0.4454], ["Si", 0.0, 0.3333, 0.4454], ["C", 1.0, 0.5, 0.4314], ["C", 0.1667, 0.8333, 0.4314], ["C", 0.0, 0.0, 0.4314], ["C", 0.1667, 0.3333, 0.4314], ["C", 0.3333, 0.6667, 0.4314], ["C", 0.3333, 0.1667, 0.4314], ["C", 0.5, 0.5, 0.4314], ["C", 0.6667, 0.8333, 0.4314], ["C", 0.5, 1.0, 0.4314], ["C", 0.6667, 0.3333, 0.4314], ["C", 0.8333, 0.6667, 0.4314], ["C", 0.8333, 0.1667, 0.4314], ["Si", 1.0, 0.5, 0.3889], ["Si", 0.1667, 0.8333, 0.3889], ["Si", 0.0, 0.0, 0.3889], ["Si", 0.1667, 0.3333, 0.3889], ["Si", 0.3333, 0.6667, 0.3889], ["Si", 0.3333, 0.1667, 0.3889], ["Si", 0.5, 0.5, 0.3889], ["Si", 0.6667, 0.8333, 0.3889], ["Si", 0.5, 1.0, 0.3889], ["Si", 0.6667, 0.3333, 0.3889], ["Si", 0.8333, 0.6667, 0.3889], ["Si", 0.8333, 0.1667, 0.3889], ["C", 0.1667, 0.6667, 0.3748], ["C", 0.3333, 0.0, 0.3748], ["C", 0.1667, 0.1667, 0.3748], ["C", 0.3333, 0.5, 0.3748], ["C", 0.5, 0.8333, 0.3748], ["C", 0.5, 0.3333, 0.3748], ["C", 0.6667, 0.6667, 0.3748], ["C", 0.8333, 0.0, 0.3748], ["C", 0.6667, 0.1667, 0.3748], ["C", 0.8333, 0.5, 0.3748], ["C", 0.0, 0.8333, 0.3748], ["C", 0.0, 0.3333, 0.3748], ["H", 0.1667, 0.6667, 0.3508], ["H", 0.3333, 0.0, 0.3508], ["H", 0.1667, 0.1667, 0.3508], ["H", 0.3333, 0.5, 0.3508], ["H", 0.5, 0.8333, 0.3508], ["H", 0.5, 0.3333, 0.3508], ["H", 0.6667, 0.6667, 0.3508], ["H", 0.8333, 0.0, 0.3508], ["H", 0.6667, 0.1667, 0.3508], ["H", 0.8333, 0.5, 0.3508], ["H", 0.0, 0.8333, 0.3508], ["H", 0.0, 0.3333, 0.3508], ["Si", 0.9892, 0.4876, 0.0007], ["Si", 0.1709, 0.8421, 0.9996], ["Si", 0.0026, 0.0076, 0.9982], ["Si", 0.1696, 0.3326, 0.0011], ["Si", 0.3306, 0.6602, 0.9988], ["Si", 0.3381, 0.1689, 0.0009], ["Si", 0.5002, 0.4961, 0.0001], ["Si", 0.6707, 0.8303, 0.9977], ["Si", 0.5037, 0.9998, 0.9971], ["Si", 0.666, 0.3331, 0.0011], ["Si", 0.8419, 0.6653, 0.0009], ["Si", 0.8323, 0.1655, 0.0018], ["C", 0.1626, 0.6647, 0.0116], ["C", 0.3393, 0.0018, 0.0137], ["C", 0.1698, 0.1668, 0.0142], ["C", 0.3353, 0.4994, 0.0146], ["C", 0.5008, 0.8306, 0.0113], ["C", 0.5017, 0.3339, 0.0152], ["C", 0.6696, 0.6647, 0.0125], ["C", 0.8326, 0.9981, 0.0135], ["C", 0.6653, 0.1651, 0.0142], ["C", 0.8319, 0.4967, 0.0158], ["C", 0.0035, 0.8398, 0.0135], ["C", 0.0018, 0.3301, 0.015], ["Si", 0.1654, 0.6662, 0.0556], ["Si", 0.3349, 0.0004, 0.0562], ["Si", 0.167, 0.1662, 0.0564], ["Si", 0.3338, 0.4999, 0.0566], ["Si", 0.5004, 0.8331, 0.0552], ["Si", 0.5004, 0.3336, 0.0569], ["Si", 0.667, 0.6663, 0.0558], ["Si", 0.833, 0.999, 0.0561], ["Si", 0.6655, 0.1658, 0.0564], ["Si", 0.8328, 0.4991, 0.0572], ["Si", 0.0008, 0.8354, 0.056], ["Si", 0.0004, 0.3328, 0.0569], ["C", 0.1667, 0.5, 0.0705], ["C", 0.3333, 0.8333, 0.0705], ["C", 0.1667, 1.0, 0.0705], ["C", 0.3333, 0.3333, 0.0705], ["C", 0.5, 0.6667, 0.0705], ["C", 0.5, 0.1667, 0.0705], ["C", 0.6667, 0.5, 0.0705], ["C", 0.8333, 0.8333, 0.0705], ["C", 0.6667, 1.0, 0.0705], ["C", 0.8333, 0.3333, 0.0705], ["C", 0.0, 0.6667, 0.0705], ["C", 0.0, 0.1667, 0.0705], ["Si", 0.1667, 0.5, 0.113], ["Si", 0.3333, 0.8333, 0.113], ["Si", 0.1667, 1.0, 0.113], ["Si", 0.3333, 0.3333, 0.113], ["Si", 0.5, 0.6667, 0.113], ["Si", 0.5, 0.1667, 0.113], ["Si", 0.6667, 0.5, 0.113], ["Si", 0.8333, 0.8333, 0.113], ["Si", 0.6667, 1.0, 0.113], ["Si", 0.8333, 0.3333, 0.113], ["Si", 0.0, 0.6667, 0.113], ["Si", 0.0, 0.1667, 0.113], ["C", 0.1667, 0.6667, 0.1271], ["C", 0.3333, 0.0, 0.1271], ["C", 0.1667, 0.1667, 0.1271], ["C", 0.3333, 0.5, 0.1271], ["C", 0.5, 0.8333, 0.1271], ["C", 0.5, 0.3333, 0.1271], ["C", 0.6667, 0.6667, 0.1271], ["C", 0.8333, 0.0, 0.1271], ["C", 0.6667, 0.1667, 0.1271], ["C", 0.8333, 0.5, 0.1271], ["C", 0.0, 0.8333, 0.1271], ["C", 0.0, 0.3333, 0.1271], ["Si", 0.1667, 0.6667, 0.1695], ["Si", 0.3333, 0.0, 0.1695], ["Si", 0.1667, 0.1667, 0.1695], ["Si", 0.3333, 0.5, 0.1695], ["Si", 0.5, 0.8333, 0.1695], ["Si", 0.5, 0.3333, 0.1695], ["Si", 0.6667, 0.6667, 0.1695], ["Si", 0.8333, 0.0, 0.1695], ["Si", 0.6667, 0.1667, 0.1695], ["Si", 0.8333, 0.5, 0.1695], ["Si", 0.0, 0.8333, 0.1695], ["Si", 0.0, 0.3333, 0.1695], ["C", 1.0, 0.5, 0.1835], ["C", 0.1667, 0.8333, 0.1835], ["C", 0.0, 0.0, 0.1835], ["C", 0.1667, 0.3333, 0.1835], ["C", 0.3333, 0.6667, 0.1835], ["C", 0.3333, 0.1667, 0.1835], ["C", 0.5, 0.5, 0.1835], ["C", 0.6667, 0.8333, 0.1835], ["C", 0.5, 1.0, 0.1835], ["C", 0.6667, 0.3333, 0.1835], ["C", 0.8333, 0.6667, 0.1835], ["C", 0.8333, 0.1667, 0.1835], ["Si", 1.0, 0.5, 0.226], ["Si", 0.1667, 0.8333, 0.226], ["Si", 0.0, 0.0, 0.226], ["Si", 0.1667, 0.3333, 0.226], ["Si", 0.3333, 0.6667, 0.226], ["Si", 0.3333, 0.1667, 0.226], ["Si", 0.5, 0.5, 0.226], ["Si", 0.6667, 0.8333, 0.226], ["Si", 0.5, 1.0, 0.226], ["Si", 0.6667, 0.3333, 0.226], ["Si", 0.8333, 0.6667, 0.226], ["Si", 0.8333, 0.1667, 0.226], ["C", 0.1667, 0.6667, 0.2401], ["C", 0.3333, 0.0, 0.2401], ["C", 0.1667, 0.1667, 0.2401], ["C", 0.3333, 0.5, 0.2401], ["C", 0.5, 0.8333, 0.2401], ["C", 0.5, 0.3333, 0.2401], ["C", 0.6667, 0.6667, 0.2401], ["C", 0.8333, 0.0, 0.2401], ["C", 0.6667, 0.1667, 0.2401], ["C", 0.8333, 0.5, 0.2401], ["C", 0.0, 0.8333, 0.2401], ["C", 0.0, 0.3333, 0.2401], ["H", 0.1667, 0.6667, 0.2641], ["H", 0.3333, 0.0, 0.2641], ["H", 0.1667, 0.1667, 0.2641], ["H", 0.3333, 0.5, 0.2641], ["H", 0.5, 0.8333, 0.2641], ["H", 0.5, 0.3333, 0.2641], ["H", 0.6667, 0.6667, 0.2641], ["H", 0.8333, 0.0, 0.2641], ["H", 0.6667, 0.1667, 0.2641], ["H", 0.8333, 0.5, 0.2641], ["H", 0.0, 0.8333, 0.2641], ["H", 0.0, 0.3333, 0.2641], ["O", 0.1699, 0.8314, 0.6555], ["Y", 0.1652, 0.9971, 0.6867], ["O", 0.5136, 0.0024, 0.9592], ["O", 0.2612, 0.8133, 0.9067], ["O", 0.7273, 0.1, 0.7779], ["O", 0.4965, 0.2878, 0.9148], ["Y", 0.7903, 0.8647, 0.6883], ["O", 0.3294, 0.5615, 0.7098], ["O", 0.9667, 0.7249, 0.7617], ["O", 0.7048, 0.4181, 0.8718], ["O", 0.5374, 0.8436, 0.7014], ["O", 0.9738, 0.6959, 0.9059], ["O", 0.2097, 0.071, 0.8031], ["Be", 0.2011, 0.4619, 0.8986], ["Y", 0.0169, 0.0964, 0.8056], ["Y", 0.1149, 0.6526, 0.9407], ["O", 0.1035, 0.554, 0.769], ["O", 0.6406, 0.8089, 0.6491], ["Be", 0.9971, 0.5709, 0.7475], ["O", 0.1728, 0.2074, 0.707], ["O", 0.178, 0.3342, 0.9637], ["Y", 0.3707, 0.817, 0.8654], ["O", 0.8394, 0.0474, 0.7175], ["O", 0.5293, 0.9975, 0.6517], ["Be", 0.9227, 0.6947, 0.7231], ["Y", 0.6926, 0.8051, 0.8593], ["Be", 0.6606, 0.1583, 0.664], ["Y", 0.2815, 0.11, 0.8501], ["Y", 0.3392, 0.1746, 0.761], ["O", 0.4808, 0.4725, 0.9629], ["O", 0.4323, 0.0493, 0.8663], ["Be", 0.6119, 0.5596, 0.7208], ["Be", 0.4659, 0.5721, 0.896], ["O", 0.6109, 0.6291, 0.8225], ["Be", 0.6309, 0.6313, 0.6592], ["O", 0.4525, 0.658, 0.8694], ["O", 0.8408, 0.4185, 0.7505], ["Y", 0.1875, 0.4249, 0.7471], ["O", 0.4968, 0.1077, 0.7655], ["Be", 0.6091, 0.1312, 0.7898], ["O", 0.0661, 0.1059, 0.8603], ["Y", 0.3552, 0.5062, 0.8268], ["O", 0.8265, 0.1764, 0.9651], ["Be", 0.124, 0.8222, 0.89], ["O", 0.0069, 0.0403, 0.9617], ["O", 0.0719, 0.4865, 0.9044], ["Y", 0.9458, 0.5445, 0.8699], ["Be", 0.0521, 0.3419, 0.848], ["O", 0.1885, 0.8632, 0.963], ["Y", 0.1193, 0.7121, 0.8046], ["O", 0.8558, 0.8969, 0.8959], ["Be", 0.1005, 0.229, 0.882], ["Y", 0.6257, 0.0416, 0.7327], ["O", 0.8273, 0.9022, 0.8202], ["Be", 0.7365, 0.4748, 0.7513], ["O", 0.5017, 0.4967, 0.6467], ["O", 0.3618, 0.7026, 0.6508], ["O", 0.2029, 0.9869, 0.7359], ["O", 0.6836, 0.1938, 0.6987], ["Be", 0.0636, 0.1924, 0.9464], ["Y", 0.7581, 0.7453, 0.7826], ["O", 0.6606, 0.2322, 0.8178], ["O", 0.7581, 0.5612, 0.7211], ["Y", 0.8932, 0.3333, 0.7909], ["Be", 0.3312, 0.4856, 0.9508], ["O", 0.4175, 0.3358, 0.8408], ["Be", 0.0149, 0.9887, 0.8866], ["O", 0.8704, 0.6614, 0.9655], ["O", 0.3612, 0.1843, 0.9643], ["O", 0.1782, 0.3568, 0.652], ["O", 0.3115, 0.6255, 0.9626], ["O", 0.0259, 0.6367, 0.714], ["Be", 0.9313, 0.0788, 0.7462], ["O", 0.0319, 0.402, 0.7064], ["O", 0.6626, 0.3325, 0.9639], ["Y", 0.702, 0.01, 0.9316], ["O", 0.5784, 0.6605, 0.7467], ["Be", 0.5026, 0.3271, 0.9495], ["O", 0.5954, 0.6363, 0.6929], ["O", 0.9554, 0.8448, 0.7114], ["O", 0.3251, 0.1743, 0.6545], ["O", 0.8133, 0.162, 0.6511], ["Y", 0.9954, 0.2174, 0.6831], ["Be", 0.945, 0.3115, 0.9025], ["Y", 0.666, 0.1847, 0.8691], ["O", 0.6869, 0.832, 0.9602], ["O", 0.3348, 0.4936, 0.9161], ["Be", 0.0362, 0.8955, 0.7457], ["O", 0.7925, 0.6678, 0.6525], ["Be", 0.5108, 0.8415, 0.6649], ["O", 0.4764, 0.3966, 0.7287], ["Y", 0.179, 0.6171, 0.6834], ["Y", 0.8296, 0.4254, 0.6922], ["O", 0.9115, 0.5317, 0.82], ["Y", 0.362, 0.3801, 0.6844], ["Y", 0.3429, 0.034, 0.9287], ["O", 0.9865, 0.0053, 0.6552], ["O", 0.3518, 0.4175, 0.7783], ["O", 0.6686, 0.3097, 0.6514], ["Be", 0.8031, 0.3126, 0.9507], ["O", 0.6428, 0.4859, 0.7758], ["O", 0.2975, 0.6892, 0.8224], ["Y", 0.7975, 0.7271, 0.9292], ["O", 0.9134, 0.3055, 0.8644], ["O", 0.7875, 0.2553, 0.916], ["Be", 0.4981, 0.4883, 0.7606], ["O", 0.6155, 0.5795, 0.8987], ["Y", 0.6371, 0.4329, 0.8246], ["Be", 0.5946, 0.4197, 0.8952], ["O", 0.1542, 0.9849, 0.8959], ["O", 0.6249, 0.9597, 0.8821], ["O", 0.1871, 0.384, 0.868], ["O", 0.0275, 0.2167, 0.9126], ["O", 0.078, 0.3337, 0.8157], ["O", 0.9555, 0.4543, 0.9643], ["O", 0.0106, 0.2223, 0.763], ["Be", 0.4943, 0.6835, 0.7135], ["O", 0.9446, 0.9576, 0.7628], ["O", 0.1287, 0.7778, 0.8545], ["O", 0.9923, 0.5009, 0.6527]]}, "definitions": "The barrier for holes is the channel's valence edge less the insulator's, and that for electrons is the insulator's conduction edge less the channel's. By our own rule, the glass's valence edge passes over one filled level for every 20 anions, which in oxides usually puts it 0.2 to 0.7 eV under the highest, and with nitrogen can put it further. Its conduction edge passes over up to as many empty levels that are spread over fewer than ten atoms.", "run_times": ["r²SCAN and HSE06 on the channel's crystal (8 atoms): 8 s on 16 vCPUs (Intel Xeon).", "melt, quench and vibrations of the glass with PET-MAD, 6 runs (117 atoms): 1,626 to 2,444 s each on 4 vCPUs (AMD EPYC).", "r²SCAN relaxation of the glass in the DFT code, 6 runs (117 atoms): 111 to 686 s each on 16 vCPUs (AMD EPYC, Intel Xeon).", "levels of the glass in the DFT code, once with HSE06 and twice with dielectric-dependent PBE0, 6 runs (117 atoms): 167 to 436 s each on 16 vCPUs (AMD EPYC, Intel Xeon).", "melt and quench of the insulator on the channel with PET-MAD, 10 runs (288 atoms): 815 to 1,579 s each on 16 vCPUs (AMD EPYC, Intel Xeon).", "r²SCAN relaxation of the stack in the DFT code, 10 runs (384 atoms): 154 to 683 s each on 16 vCPUs (AMD EPYC, Intel Xeon)."]}